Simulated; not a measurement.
{"formula": "Y2ScCu", "space_group": "Pnma", "property": "relaxed structure and formation energy", "method": {"name": "r²SCAN", "program": "dft", "known_error": "On alloys and other crystals with few anions or none in our tests, it missed measured formation enthalpies by 0.05 eV per atom and volumes by 1.5% on average. Its competing phases and elements may have used any of our builds. Put on one zero, their energies agreed within 0.13 meV per atom in nine of ten, but about one magnetic run in fifty ended in another state."}, "notes": ["A learned potential took the relaxation's first steps, and DFT finished it. No distortion of lower symmetry was looked for, except any that an order of spins or orbitals brings, so the crystal may be unstable against one.", "The hull is built from a list of measured and predicted phases of these elements, in the same method. Most of those were relaxed by a learned potential and then loosely by DFT, which in a few left the potential's cell as it was.", "In our tests the cohesive energies of 22 transition metals missed by 0.4 eV per atom on average, and a compound carries its elements' errors in proportion.", "The states at the Fermi level are averaged over about 0.1 eV.", "The formation energy is relative to hcp Y (ferromagnetic in r²SCAN, unlike the real metal; the moments lower that metal by about 40 meV per Y atom), hcp Sc (ferromagnetic in r²SCAN, unlike the real metal; the moments lower that metal by about 40 meV per Sc atom) and fcc Cu.", "Our list of phases has no other structure of this formula, so none was compared."], "structure": {"cell": {"a": 6.697, "b": 9.355, "c": 6.423}, "sites": [["Y", "8d", 0.2021, 0.0607, 0.1968], ["Sc", "4c", 0.0285, 0.25, 0.6282], ["Cu", "4c", 0.4194, 0.25, 0.4831]], "relaxed_in": "r²SCAN", "before_relaxation": {"source": "a calculated one from the Alexandria database", "space_group": "Pnma", "cell": {"a": 6.711, "b": 9.286, "c": 6.469}, "sites": [["Y", "8d", 0.2013, 0.0581, 0.1955], ["Sc", "4c", 0.0251, 0.25, 0.623], ["Cu", "4c", 0.4175, 0.25, 0.4846]]}}, "values": {"formation_energy_eV_per_atom": -0.092, "energy_above_hull_meV_per_atom": 45, "cohesive_energy_eV_per_atom": 4.13, "band_gap_eV": 0.0, "states_at_fermi_level_per_eV_per_atom": 0.44, "unenhanced_sommerfeld_coefficient_mJ_per_K2_per_mol_of_atoms": 1.03, "density_g_per_cm3": 4.73, "volume_Å3_per_atom": 25.15, "magnetic_order": "none", "dimensions_of_bonding": 3, "is_polar": false, "nearest_neighbours_Å": {"Sc–Cu": 2.6, "Y–Cu": 2.84}, "neighbours": {"Y": "3 Cu (1 at 2.84, 1 at 2.94 and 1 at 3.32 Å, the nearest two 102° apart), 5 Y (2 at 3.42, 2 at 3.47 and 1 at 3.54 Å) and 4 Sc at 3.45 to 3.50 Å", "Sc": "2 Cu at 2.60 and 2.78 Å (126° apart), 8 Y at 3.45 to 3.50 Å and 2 Sc at 3.70 Å", "Cu": "2 Sc at 2.60 and 2.78 Å and 6 Y (2 at 2.84, 2 at 2.94 and 2 at 3.32 Å)"}, "lowest_mixture_of_other_formulas": [{"formula": "Sc2Cu", "space_group": "Pnma", "share_of_atoms": 0.375, "formation_energy_eV_per_atom": -0.205, "structure_is_by_analogy": true}, {"formula": "Y", "share_of_atoms": 0.375}, {"formula": "YCu", "space_group": "Pnma", "share_of_atoms": 0.25, "formation_energy_eV_per_atom": -0.242, "structure_is_from": "the Materials Project"}], "energy_above_that_mixture_meV_per_atom": 45}, "notes_on_the_results": {"notes": ["No lower state came from starting with parallel or opposed spins."]}, "run_times": {"relaxation_and_ground_state": ["The learned potential PET-MAD, first guess at the structure, which DFT may not use (16 atoms): 12 s on 4 vCPUs (AMD EPYC).", "r²SCAN single point, 3 runs (16 atoms): from 24 s (108 k-points, light settings) to 56 s (24 k-points, spin-polarised) on 4 vCPUs (Intel Xeon), summing to 1.8 min.", "r²SCAN single point, 9 runs: from 13 s (16 atoms, 120 k-points, spin-polarised, light settings) to 43 s (32 atoms, 54 k-points, spin-polarised, light settings) on 16 vCPUs, summing to 3.6 min.", "r²SCAN relaxation (16 atoms, 96 k-points, 6 steps): 19 s on 16 vCPUs (AMD EPYC).", "r²SCAN single point with band energies (16 atoms, 120 k-points, bands at 126 k-points): 14 s on 16 vCPUs (AMD EPYC).", "Together these used 74 vCPU-minutes."]}}